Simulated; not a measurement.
{"formula": "Fe6NiPt", "space_group": "Cmmm", "property": "electric field gradients and quadrupole couplings", "method": {"name": "r²SCAN", "program": "our DFT code", "known_error": "These runs use our DFT code's usual PAW data, as the ground state did."}, "notes": ["The gradients are for atoms at rest. Vzz is the tensor's principal value of largest size. A coupling is the size of eQVzz/h, for the isotope's tabulated quadrupole moment Q (Stone, IAEA, INDC(NDS)-0833, 2021). A site's number counts its element's sites in the structure's order.", "Spin–orbit coupling is left out, which can move the gradients at and beside Pt. In our tests it moved some heavy elements' by next to nothing, and Bi's in Bi₂Se₃ by over half.", "We haven't compared a gradient at Pt with measurement, so the known error doesn't cover it.", "The gradients are those of the magnetic state, whose order, uneven filling of the orbitals or slight distortion can give a site a gradient or an asymmetry that the structure's symmetry forbids. Where it makes a site's atoms differ, the largest is given. An NQR line leaves out the hyperfine field of that order, which would split it.", "The remaining notes are on the crystal's structure and ground state.", "r²SCAN puts the magnetic metals Cr, Fe and Co too low in energy beside many of their compounds, so one that has been made can seem unstable, most of all where that element is among its competing phases.", "r²SCAN can give a metal moments that are too large, or that the real one lacks, and can choose the wrong order."], "caution": "Some of these results are doubtful; see the notes after them.", "values": {"sites": {"Fe1": {"Vzz_1e21_V_per_m2": 3.54, "asymmetry": 0.31}, "Fe2": {"Vzz_1e21_V_per_m2": 2.7, "asymmetry": 0.66}, "Fe3": {"Vzz_1e21_V_per_m2": -1.54, "asymmetry": 0.06}, "Ni": {"Vzz_1e21_V_per_m2": -3.17, "asymmetry": 0.26, "isotope": "61Ni", "quadrupole_coupling_size_MHz": 12.4, "highest_NQR_line_MHz": 6.29}, "Pt": {"Vzz_1e21_V_per_m2": 9.67, "asymmetry": 0.58, "Vzz_axis": "along a"}}}, "structure": {"cell": {"a": 5.998, "b": 8.136, "c": 4.044}, "sites": [["Fe", "4e", 0.25, 0.25, 0], ["Fe", "4h", 0.2369, 0, 0.5], ["Fe", "4j", 0, 0.2495, 0.5], ["Ni", "2a", 0, 0, 0], ["Pt", "2b", 0.5, 0, 0]], "relaxed_in": "r²SCAN", "starting_structure": "a calculated one from the Alexandria database"}, "ground_state": {"method": "r²SCAN", "program": "our DFT code", "energy_above_hull_meV_per_atom": 44, "magnetic_order": "ferromagnetic"}, "notes_on_the_results": {"notes": ["By Löwdin's projections in our DFT code, Pt's d orbitals hold 9.02 electrons, and dxy + dx²−y² − (dxz + dyz)/2 − dz² is −0.01, with z along the axis of Vzz. These counts move charge from anions to cations, so they compare only between sites with like neighbours, and to about 0.03 electron. A positive imbalance makes Vzz more positive, but uneven p orbitals, which aren't counted, often outweigh it.", "The gradient at Pt is what is left of large parts that cancel.", "The gradient at Ni is less sure than the known error says. In our repeats of gradients over 0.3 × 10²¹ V/m² that passed our other checks, our DFT code's and VASP's sizes differed by over a quarter at 17 of 48 sites of Ni, against 4% of the sites of most other elements.", "At Fe1, Fe2, Fe3 and Ni, a coarser mesh of k-points may change the gradient by up to a quarter, or by 0.04 × 10²¹ V/m² where it is small."]}, "run_times": {"this_property": ["Our DFT code, r²SCAN single point with electric field gradients (8 atoms, 3,920 k-points, spin-polarised): 59 s on 16 vCPUs (Intel Xeon).", "Our DFT code, r²SCAN single point with electric field gradients on a coarser k-mesh as a check (8 atoms, 1,936 k-points, spin-polarised): 73 s on 16 vCPUs (Intel Xeon).", "Our DFT code, r²SCAN single point (8 atoms, 864 k-points, spin-polarised): 45 s on 16 vCPUs (AMD EPYC).", "Together these used 47 vCPU-minutes."]}}